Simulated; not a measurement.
{"material": "amorphous Si₅₀B₄₅P₅ oxide", "nominal_atomic_percent": {"B": 16.07, "O": 64.29, "P": 1.79, "Si": 17.86}, "how_its_cells_were_made": "The learned potential PET-MAD-S 1.6 cooled 6 melts of about 101 atoms (starting temperature 4000 to 4500 K) at 110 to 120 K/ps, with its pressure corrected to DFT's, to 45% of their starting temperature, and then to 300 K in a few ps. VASP, in r²SCAN+rVV10 without spin, then relaxed each glass's atoms and volume at 0 K. Springs kept the hot anions from pairing. So fast a quench leaves more disorder than a real glass has, and the composition may really crystallise or unmix.", "caution": "Some of these results are doubtful; see the notes after them.", "cells": 6, "density": {"method": "The volume that VASP's r²SCAN+rVV10 gave after the learned potential's quench.", "known_error": "It was 4% from the measured density (root mean square) in 45 oxide glasses and dense films.", "caution": "Some of these results are doubtful; see the notes after them.", "g_per_cm3": 2.02, "notes_on_the_results": {"caution": ["In cell 5, 12% of the volume lies over 2.2 Å from any atom, where another cell of this glass has 5%. Such holes can put the density, the conductivity and the dielectric constants far under a dense film's."]}}, "thermal_conductivity": {"method": "Calculated by the harmonic theory of Allen and Feldman, in r²SCAN+rVV10 without spin, by our plane-wave PAW DFT code. That relaxed each cell's atoms again at its volume, to 0.003 eV/Å, and found its force constants by perturbation theory, at 500 eV and Γ. They were interpolated to 4×4×4 wavevectors, with the long-ranged forces of the Born charges. A mode's diffusivity sums its couplings to the others by the heat flux, and we gave that sum's delta function a Gaussian's standard deviation of 1.7 to 1.8 meV, which is four spacings of the lower half of the modes. The modes have Bose–Einstein statistics, and the structure is frozen at every temperature. Anharmonicity, the long free paths of sound waves, any electrons' heat and a film's interfaces are left out.", "known_error": "It usually reads low, and it failed its check on films. For about 55 bulk oxide glasses at room temperature, it gave a median 0.8 of the measured value, and 0.65 to 1.1 for eight in ten. About a quarter of those were measured as diffusivities, which we multiplied by our own heat capacities. For 19 oxide and nitride films the median was 0.8 too, but that range was 0.5 to 1.6, and it predicted the changes between one laboratory's films no better than assuming none. In–Zn and In–Ga–Zn oxides read 0.45 to 0.75, and no oxide of Hf or Zr could be checked. Other temperatures are nearly unchecked, and the cold values can be much lower still, as Si₃N₄'s was at 100 K.", "numerical_tests": "In tests on three to fourteen oxide cells each, other k-points, a higher cutoff or HSE06 moved the value at 300 K by under 2%. Twice the atoms moved Al₂O₃'s by 2%, and SiO₂'s by −1 ± 8%. VASP's force constants, with our own sum, agreed within 3% in two cells.", "cautions": ["Some of these results are doubtful; see the notes after them."], "at_300_k_w_per_m_k": 0.675, "its_standard_error_over_the_cells": 0.01, "by_cell_at_300_k_w_per_m_k": {"1": 0.67, "2": 0.669, "3": 0.74, "4": 0.652, "5": 0.682, "6": 0.638}, "thermal_diffusivity_at_300_k_mm2_per_s": 0.426, "by_temperature_w_per_m_k": {"100 K": 0.34, "150 K": 0.463, "200 K": 0.553, "250 K": 0.621, "300 K": 0.675, "400 K": 0.755, "500 K": 0.809, "600 K": 0.848}, "notes_on_the_results": {"cautions": ["In cell 1, some interpolated modes away from Γ are imaginary, and are left out."]}}, "minimum_thermal_conductivity": {"method": "Cahill and Pohl's formula, for comparison, with the speeds of sound from Voigt's averages of VASP's r²SCAN+rVV10 elastic constants. For those a learned potential proposed how the ions follow a strain.", "known_error": "For about 75 oxides and nitrides, the value at 300 K was a median 1.0 times the measured one, and 0.7 to 1.6 for eight in ten. Such cells' Young's moduli average about a fifth under the measured ones, so the speeds are probably a tenth low.", "longitudinal_and_transverse_speeds_km_per_s": [4.76, 2.78], "at_300_k_w_per_m_k": 0.88, "at_high_temperature_w_per_m_k": 0.97}, "thermodynamics": {"method": "Our harmonic sums over the same r²SCAN+rVV10 modes of our DFT code, at constant volume.", "known_error": "They weren't checked against measurements. They leave out anharmonicity, expansion, the glass transition and the configurational entropy.", "heat_capacity_j_per_g_k": {"100 K": 0.293, "150 K": 0.441, "200 K": 0.571, "250 K": 0.684, "300 K": 0.783, "400 K": 0.941, "500 K": 1.06, "600 K": 1.14}, "vibrational_entropy_at_300_k_j_per_k_and_mole_of_atoms": 13.9, "zero_point_energy_mev_per_atom": 116.0}, "vibrations": {"method": "Our sums over the same harmonic r²SCAN+rVV10 modes and Allen–Feldman diffusivities of our DFT code, with the cells pooled. A participation ratio is 1 where all atoms share a mode's energy equally.", "known_error": "They weren't checked against measurements. In four cells of various glasses, VASP's wavenumbers agreed within about 5 cm⁻¹ (root mean square). So small a cell describes the lowest band poorly, and overstates a localised mode's participation ratio.", "columns": ["per cent of the modes", "their mean diffusivity in mm²/s", "per cent of the conductivity at 300 K", "their mean participation ratio at Γ", "per cent of the infrared intensity at Γ, by the Born charges of every cell"], "by_wavenumber_per_cm": {"0 to 100": [7.8, 0.68, 22.4, 0.45, 0.0], "100 to 200": [10.4, 0.578, 24.5, 0.43, 0.1], "200 to 300": [9.5, 0.481, 17.2, 0.42, 0.4], "300 to 400": [10.2, 0.399, 13.8, 0.43, 2.2], "400 to 500": [9.7, 0.315, 9.0, 0.43, 5.1], "500 to 600": [6.3, 0.22, 3.4, 0.35, 3.0], "600 to 700": [7.6, 0.242, 3.6, 0.24, 3.3], "700 to 800": [5.9, 0.281, 2.7, 0.3, 2.5], "800 to 900": [4.8, 0.157, 1.0, 0.21, 4.9], "900 to 1000": [4.9, 0.105, 0.5, 0.16, 8.0], "1000 to 1100": [5.4, 0.148, 0.6, 0.15, 17.7], "1100 to 1200": [5.7, 0.186, 0.6, 0.17, 13.2], "1200 to 1300": [2.2, 0.128, 0.1, 0.1, 9.9], "1300 to 1400": [5.3, 0.271, 0.4, 0.15, 19.9], "1400 to 1500": [3.5, 0.34, 0.2, 0.12, 8.3], "1500 to 1600": [0.7, 0.153, 0.0, 0.07, 1.2], "2000 to 2100": [0.1, 0.005, 0.0, 0.02, 0.2]}}, "dielectric_response": {"method": "Perturbation theory in r²SCAN+rVV10 by our DFT code, on a shifted 2×2×2 mesh, with the ions' part from the harmonic modes at Γ. One soft mode can dominate that part in a cell, so these are medians over every cell.", "known_error": "These weren't themselves checked against measurements. In 356 oxide cells both constants were a median 2% above those of a method in VASP, whose static constant erred by about 25% against measured oxides. That one was 1.6 to 1.8 times too high for five of nine films with much La or Zr, and only 0.4 to 0.6 of the four highest measured constants, those of Nb₂O₅, SrTa₂O₆, LaLuO₃ and a bismuth borate.", "electronic_dielectric_constant": 2.11, "static_dielectric_constant": 3.55, "mean_born_charges_e": {"B": 2.21, "O": -1.54, "P": 3.32, "Si": 3.22}}, "notes_on_the_results": {"caution": ["In these cells, as last relaxed in r²SCAN+rVV10 by our DFT code, boron has only two neighbours within 2 Å at 1 of 97 sites. The learned potential's fast quench often leaves such atoms, which a real glass needn't have. In r²SCAN+rVV10, cells with them typically have a harmonic mode at 1,800 to 2,100 cm⁻¹, which cells without them lack."]}, "run_times": ["r²SCAN+rVV10 relaxation, perturbation theory with a field and Allen–Feldman sums in our DFT code, 6 runs (100 to 101 atoms): 391 to 597 s each on 16 vCPUs (AMD EPYC)."]}